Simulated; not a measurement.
{"formula": "Sr3CeTh2N6", "space_group": "C2/m", "property": "refractive index and optical absorption", "method": {"name": "r²SCAN by independent particles, moved to HSE06's gap, without excitons, local fields, phonons or spin–orbit coupling", "program": "dft", "known_error": "In our tests on 54 crystals with direct gaps over 1.2 eV, it missed the refractive index measured below the gap by 3% on average, while Abbe numbers were about a quarter too high, and absorption near the edge was often only half the measured."}, "notes": ["r²SCAN misplaces the f levels of Ce, so the transitions from or to them are unreliable.", "The onsets share the error of HSE06's gap. In our three tests on gaps that end in an empty f level, HSE06 without spin–orbit coupling lay 0 to 1.1 eV above the measured optical gap.", "Coordinates of k are in the reciprocal axes of the conventional cell.", "The remaining notes are on the crystal's structure and ground state.", "The gap in r²SCAN is typically 20 to 30% too narrow, by our tests.", "With spin–orbit coupling a gap in r²SCAN is usually too narrow, so it needn't be nearer the real one than the gap without."], "caution": "Some of these results are doubtful; see the notes after them.", "values": {"refractive_index_at_long_wavelengths": 2.6, "electronic_permittivity": 6.76, "refractive_index_at_589_nm": 3.12, "refractive_index_at_589_nm_by_polarisation": {"perpendicular to the ab plane": 2.79, "along a": 3.27, "along b": 3.28}, "birefringence_at_long_wavelengths": 0.188, "birefringence_at_589_nm": 0.496, "abbe_number": null, "onset_of_direct_absorption_at_1_per_μm_eV": 2.05, "onset_above_band_gap_eV": 0.09, "onset_of_direct_absorption_at_10_per_μm_eV": 2.4, "direct_absorption_at_589_nm_per_μm": 3.2, "efficiency_of_an_ideal_solar_cell_0.5_μm_thick_by_direct_absorption_percent": 20.8}, "structure": {"cell": {"a": 6.403, "b": 11.091, "c": 6.419, "beta": 109.4}, "sites": [["Sr", "2a", 0, 0, 0], ["Sr", "4g", 0, 0.3355, 0], ["Ce", "2d", 0, 0.5, 0.5], ["Th", "4h", 0, 0.1668, 0.5], ["N", "4i", 0.2404, 0, 0.7093], ["N", "8j", 0.2343, 0.3354, 0.7095]], "relaxed_in": "r²SCAN", "starting_structure": "a calculated one from the Alexandria database"}, "ground_state": {"method": "r²SCAN", "program": "dft", "energy_above_hull_meV_per_atom": 3, "magnetic_order": "none"}, "notes_on_the_results": {"notes": ["Every transition is moved up by 0.65 eV, which makes the least direct gap 1.96 eV, as in HSE06. That is also its band gap.", "The transition across r²SCAN's least direct gap, at the zone-boundary point k = (0, 1, 0), is forbidden or nearly so: its Kane energy 2|p|²/m is under 0.01 eV. No transition at that point up to 3.0 eV higher has a mean Kane energy of 1 eV.", "Some polarisation reaches 1 per μm at 2.04 eV, and at 2.32 eV all of them do, a spread of 0.28 eV. The first polarisation lies along a and the last perpendicular to the ab plane, 90° apart.", "Up to 9 eV, the mean ε₂, smoothed by 0.1 eV, has peaks of 5.2 at 2.7 eV, 5.0 at 4.4 eV and 5.7 at 7.1 eV.", "Light of 589 nm lies above the direct gap, so the index there is the real part of a complex one, which we haven't tested and which can change fast with the wavelength. The mean index rises by 0.3037 from 656 to 486 nm, for an Abbe number of 7.0, which doesn't count, since the crystal absorbs at or near those wavelengths.", "Sunlight (AM1.5G) offers 15.5 mA/cm² above the band gap of 1.96 eV, of which a film 500 nm thick on a mirror, with no reflection at its front, absorbs 13.6. With only the radiative loss of a perfect absorber with that gap, a film's efficiency would be 20.8%.", "Spin–orbit coupling, which is left out, narrows the least direct gap by 0.27 eV, and may move the onsets by as much. The absorption at 589 nm could then be much stronger."]}, "run_times": {"this_property": ["HSE06 single point with band energies (12 atoms, 80 k-points, bands at 5 k-points): 2.4 min on 16 vCPUs (AMD EPYC).", "r²SCAN single point with independent-particle optics (12 atoms, 100 k-points, 143 bands, k·p interpolation between the k-points): 53 s on 4 vCPUs (AMD EPYC).", "r²SCAN single point with independent-particle optics (12 atoms, 100 k-points, 1 k-point for the optics, 68 empty bands): 18 s on 4 vCPUs (AMD EPYC).", "Together these used 43 vCPU-minutes."]}}